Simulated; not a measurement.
{"formula": "Hf2(CN2)N2", "space_group": "P-3m1", "property": "point defect", "of": {"defect": "N vacancy", "site": ["N", "2d", "1/3", "2/3", 0.6057]}, "method": {"name": "r²SCAN supercell at one k-point, searched from several starting structures in PBEsol, corrected for its size, and set against HSE06's band edges", "program": "VASP 6.6.1, with our DFT code for the band edges and the permittivity, and pydefect 0.10.1 for the correction", "known_error": "Seven anion vacancies' levels were 0.6 eV from measured ones on average; formation energies were 0.5 eV off for Schottky and Frenkel pairs, nearly all in halides, and a like calculation of neutral oxygen vacancies was 0.8 eV off."}, "notes": ["The remaining notes are on the crystal's structure and ground state.", "The gap in r²SCAN is typically 20 to 30% too narrow, by our tests."], "caution": "Some of these results are doubtful; see the notes after them.", "structure": {"cell": {"a": 3.515, "c": 8.04}, "sites": [["Hf", "2d", "1/3", "2/3", 0.3358], ["C", "1a", 0, 0, 0], ["N", "2c", 0, 0, 0.1524], ["N", "2d", "1/3", "2/3", 0.6057]], "relaxed_in": "r²SCAN", "starting_structure": "a calculated one, made by putting other elements into a structure from the Materials Project or the Crystallography Open Database and relaxing it with the learned potential PET-OMat"}, "values": {"host_band_gap_eV": 3.54, "stable_charges": [3, 2, 1, 0, -1, -2, -3], "further_charges_may_be_stable": true, "transition_levels": [{"charges": "+3/+2", "above_valence_band_eV": 1.03, "below_conduction_band_eV": 2.52}, {"charges": "+2/+1", "above_valence_band_eV": 1.5, "below_conduction_band_eV": 2.05}, {"charges": "+1/0", "above_valence_band_eV": 3.13, "below_conduction_band_eV": 0.41}, {"charges": "0/-1", "above_valence_band_eV": 3.17, "below_conduction_band_eV": 0.38}, {"charges": "-1/-2", "above_valence_band_eV": 3.48, "below_conduction_band_eV": 0.07}, {"charges": "-2/-3", "above_valence_band_eV": 3.5, "below_conduction_band_eV": 0.05}], "formation_energy_with_fermi_level_at_valence_band_top_eV": {"+3": -1.7, "+2": -0.67, "+1": 0.82, "0": 3.96, "-1": 7.12, "-2": 10.6, "-3": 14.1}, "formation_energy_with_fermi_level_in_mid_gap_eV": 2.6, "growth_for_these_energies": {"chemical_potentials_from_elements_at_0_K_eV": {"N": -0.23}, "in_equilibrium_with": ["elemental C", "solid Hf₃N₄ from the Materials Project"]}, "unpaired_electrons": {"+3": 0, "+2": 1, "+1": 0, "0": 1, "-1": 0, "-2": null, "-3": null}, "capture_of_a_carrier": {"charge_before": 2, "captures": "electron", "zero_phonon_line_eV": 2.05, "relaxation_energy_eV": 0.66, "mean_phonon_energy_meV": 49, "huang_rhys_factor": 13.4, "classical_barrier_to_nonradiative_capture_eV": 0.73, "emission_peak_if_radiative_eV": 1.39, "emission_width_at_300_K_eV": 0.49}}, "ground_state": {"method": "r²SCAN", "program": "our DFT code", "energy_above_hull_meV_per_atom": 0, "magnetic_order": "none"}, "notes_on_the_results": {"notes": ["Charges from +3 to −3 were calculated, in a supercell of 63 atoms whose images lie 10.1 Å apart. There, at one mean-value k-point, away from Γ, VASP relaxed 19 defect structures with PBEsol, and then, with r²SCAN, the best at each charge that the defect held. A relaxation stops, often at its first step in the second functional, once it is predicted to gain under 4 meV more in the first or 8 meV in the second, and that gain is counted. One that runs out of steps may have up to 50 meV left. The size correction (after Kumagai and Oba) uses a static permittivity of 16.9 to 18.3 by axis. Of two sites it is on the one that is lowest at a charge of +3, by 1.61 eV in PBEsol. Its other charges were started only there, and on another site its levels may differ.", "Aligned by the mean electrostatic potential, HSE06's valence-band top lies 0.42 eV below r²SCAN's, and its conduction-band bottom 0.32 eV above r²SCAN's, whose gap is 2.81 eV with the supercell's settings. These values leave out spin–orbit coupling, which hardly changes the ground state's gap. Unless it is said below, a deep level stays put while those edges move, so its depth changes by that edge's shift.", "At a charge of +3, its 4 nearest Hf (at first 2.08 to 2.17 Å away) move about 0.2 Å outwards. At a charge of +2, with one unpaired electron and 68% of the atoms' spin on three Hf, its 4 nearest Hf (at first 2.08 to 2.17 Å away) move about 0.1 Å outwards. At a charge of +1, its 4 nearest Hf (at first 2.08 to 2.17 Å away) move about 0.05 Å outwards. At a charge of 0, with one unpaired electron and 47% of the atoms' spin on three Hf, its 4 nearest Hf (at first 2.08 to 2.17 Å away) move by under 0.05 Å on average. At a charge of −1, its 4 nearest Hf (at first 2.08 to 2.17 Å away) move about 0.05 Å inwards.", "By these energies the crystal can't form from N₂ at 1000 K and 1 bar (−1.03 eV for N), so the growth that needs the least of that gas is taken, whether or not it is the best.", "At a charge of +2 the defect can capture an electron from the conduction-band bottom, which frees 2.05 eV. The atoms then move, by 2.7 amu^½ Å in mass-weighted distance, and give 0.66 eV to phonons, so the emission peaks at 1.39 eV. Of that relaxation, 0.22 eV is the correction for the cell's size, mostly for the ions' polarisation beyond it. The motion and its forces are only those within the cell. By the forces that set off that motion, the phonons' mean energy is 49 meV, and so the Huang–Rhys factor is 13. That makes the band 0.42 eV wide at half its height in the cold, and 0.49 eV at 300 K. The two states' parabolas cross 0.73 eV up, which is the classical barrier to capture without light. Any error in HSE06's gap passes into these energies. Stiff modes rule the phonons' mean energy, so the Huang–Rhys factor is a lower bound. In our tests in GaN, this method's emission peaks were 0.15 to 0.9 eV too low.", "The spin isn't settled, since with three unpaired electrons the charge of −2 lies only about 0.09 eV higher than with one; and with two unpaired electrons the charge of −3 lies only about 0.09 eV higher than with none. That near the conduction-band bottom, and at so high a charge, (−1/−2) and (−2/−3) may not lie in the gap at all, given the error of the correction for the cell's size.", "A separate search, for the crystal's doping limits, found this defect lower, with a formation energy at the valence-band top of 0.16 eV at a charge of +1 and 6.66 eV at −1, though perhaps on another site. So a stable charge or a level may be missing or wrong here.", "With the Fermi level less than 0.57 eV above the valence-band top its energy is below zero, so it would form until it had pushed the Fermi level back.", "The level (−1/−2) lies inside r²SCAN's own conduction band, and would leave the gap if it moved with that edge to HSE06's. The level (−2/−3) lies inside r²SCAN's own conduction band, and would leave the gap if it moved with that edge to HSE06's. The charges 0 and −2 are stable by 0.02 eV at most, which is within this method's error, so they may not all be stable. Its structure at a charge of −2 and −3 isn't described here, and may differ by bonds that are broken or made. Each charge's spin was chosen at a k-point that splits degenerate levels, and in PBEsol unless another came close there, so a higher one may be the true one. HSE06 often makes so wide a gap too narrow, by a few tenths of an eV or, in the widest, by over 2 eV, so levels may lie further from one edge or both than is given, and one just inside the true gap may be missed. The edges' error also passes into the formation energies of charged states, and of those with a shallow or localised carrier."]}, "run_times": {"this_property": ["Our DFT code, r²SCAN single point (7 atoms, 144 k-points): 6 s on 4 vCPUs (AMD EPYC).", "Our DFT code, HSE06 single point with band energies (7 atoms, 144 k-points, bands at 1 k-point): 23 s on 16 vCPUs (AMD EPYC).", "Our DFT code, r²SCAN single point with band energies (7 atoms, 243 k-points, bands at 4 k-points): 6 s on 4 vCPUs (AMD EPYC).", "Our DFT code, r²SCAN DFPT Γ-point phonons, permittivity and Born charges with their ground state (7 atoms, 144 k-points, further k-points of its own for the field's response): 16 s on 16 vCPUs (AMD EPYC).", "pydefect, finite-size charge corrections, 27 runs: 2 to 4 s each on 4 vCPUs, summing to 76 s.", "Its runs, timed or not, include those on the perfect crystal, and any on an element, but not those behind its hull of competing phases."]}}